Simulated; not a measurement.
{"formula": "MnCoB2", "space_group": "Pmc2_1", "property": "optical response and colour of a metal", "method": {"name": "r²SCAN", "program": "dft", "known_error": "In our tests on 21 metals, its reflectance near 633 nm missed the measured one by 4 percentage points in the median, but by 19 to 28 in copper, TiN and AuAl₂, and in an earlier test by 38 in VN."}, "notes": ["The spectrum is that of independent particles, without local fields or spin–orbit coupling. The free electrons' damping isn't calculated, but taken as 0.1 eV. The transitions between bands are smeared by 0.1 eV, and their lifetimes, which would smooth peaks and dips, are left out.", "A reflectance is a flat surface's at normal incidence, and the colour is that of its mirror reflection in daylight. They and ε are means over polarisations. The film is free-standing and has that mean ε, and the sunlight is AM1.5G. The sphere is far smaller than the wavelength, and a value for a range is a mean over photon energy.", "These are the figures of the magnetic order that is given, and can change much with that order. The plasma energy and colour can be far off if the moments are false.", "The lowest plasmon is taken as the first energy at which ε₁ rises through zero with an ε₂ under 2, or under 5 if that zero is sharp. The strongest peak of energy loss can lie far higher. Over 8 eV ε₁ often grazes zero, so the plasmon can be many eV wide, and another zero could have counted. Its energy hasn't been tested against measurement.", "The remaining notes are on the crystal's structure and ground state.", "r²SCAN puts the magnetic metals Cr, Fe and Co too low in energy beside many of their compounds, so one that has been made can seem unstable, most of all where that element is among its competing phases.", "r²SCAN can give a metal moments that are too large, or that the real one lacks, and can choose the wrong order."], "structure": {"cell": {"a": 2.977, "b": 3.974, "c": 5.427}, "sites": [["Mn", "2a", 0, 0.1251, 0], ["Co", "2b", 0.5, 0.3656, 0.3579], ["B", "2a", 0, 0.3782, 0.646], ["B", "2b", 0.5, 0.1424, 0.7121]], "relaxed_in": "r²SCAN", "starting_structure": "a calculated one from the Materials Project"}, "values": {"unscreened_plasma_energy_of_free_electrons_eV": 3.05, "least_unscreened_plasma_energy_over_polarisations_eV": 2.77, "polarisation_of_plasmon_and_onset": "along b", "lowest_plasmon_eV": 10.41, "interband_onset_eV": null, "reflectance_percent": {"450 nm": 49, "550 nm": 56, "633 nm": 58, "650 nm": 58}, "permittivity_at_633_nm": {"ε1": -0.09, "ε2": 26}, "interband_ε2": {"0.5 eV": 39, "0.75 eV": 36, "1 eV": 38, "1.25 eV": 37, "1.5 eV": 34, "2 eV": 25, "3 eV": 12, "5 eV": 11}, "plasmonic_quality_−ε1/ε2_at_633_nm": 0.0, "colour_CIELAB": {"L*": 80, "a*": 0, "b*": 7, "C*": 7}, "sunlight_absorbed_by_an_opaque_piece_percent": 43, "daylight_through_a_10_nm_film_percent": 21, "width_of_hyperbolic_range_eV": 0.0, "absorption_of_a_small_sphere_in_water_um2_per_um3": {"400 to 700 nm": 16, "700 to 1350 nm": 3.8}, "mean_interband_ε2_from_800_to_2500_nm": 37}, "ground_state": {"method": "r²SCAN", "program": "dft", "energy_above_hull_meV_per_atom": 63, "magnetic_order": "ferromagnetic"}, "notes_on_the_results": {"notes": ["The free electrons' plasma energy is 3.05 eV (2.8 along a, 3.3 along b and 3.0 along c). The plasmon is given for light polarised along b, where the crystal conducts best. That polarisation's ε₁ first rises through zero at 0.46 eV, but with an ε₂ of 54 that is too damped to count as a plasmon. The lowest zero that is sharp, or has little loss, is the plasmon at 10.41 eV.", "For light polarised along b, the ε₂ of the transitions between bands is already over 1 at 0.3 eV, the lowest energy that is looked at, so no onset is given. A clear window, in which it stays under 1 just above the plasmon, is looked for only where the plasmon lies under 5 eV.", "At 633 nm, by axis, ε is 3.5 + 19i along a, −8.1 + 23i along b and 4.3 + 36i along c. Depending on the polarisation, it reflects 50% along a, 63% along b and 61% along c, a contrast of 13 points.", "The absorption of a small sphere of it in water has no strong, clear peak between 0.5 and 5 eV, but rises to 46 μm² per μm³ by 5 eV. The sphere's plasmon needs ε₁ near −3.5 and a small ε₂.", "From 4.48 eV to 8 eV, the highest that is looked at, ε₁ is negative for one polarisation and positive for another, and that is the widest of several such stretches. But to count as hyperbolic it has to be larger in size than ε₂ in both, and no such range is 0.05 eV wide. Within that stretch it comes nearest at 7.43 eV, where ε is −0.58 + 6.4i along a, −1.2 + 5.6i along b and 1.2 + 6.0i along c.", "The remaining notes are on the crystal's structure and ground state.", "Another structure of this formula, one from OQMD in space group Pmn2_1, lies 20 meV per atom below the crystal."]}, "run_times": {"this_property": ["r²SCAN single point with independent-particle optics (8 atoms, 1,296 k-points, 648-point k-mesh for the optics, 86 bands, k·p interpolation between the k-points, spin-polarised): 51 s on 16 vCPUs (AMD EPYC)."]}}